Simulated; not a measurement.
{"formula": "SrCaAs2", "space_group": "P-62m", "property": "effective masses", "method": {"name": "r²SCAN+rVV10 without spin–orbit coupling or phonons, as the bare bands' conductivity masses, averaged over each edge's carriers at 300 K", "program": "The DFT code and BoltzTraP2 26.3.1"}, "notes": ["A carrier's mass is the harmonic mean over directions.", "The distance to the next band is the least at one k-point, among the states within 0.1 eV of the edge.", "Spin–orbit coupling splits a degenerate valence top, and can make the holes' density-of-states mass lighter."], "caution": "Some of these results are doubtful; see the notes after them.", "values": {"electron_mass_mₑ": 0.28, "electron_masses_by_direction_mₑ": {"in the ab plane": 9.0, "along c": 0.095}, "electron_density_of_states_mass_mₑ": 2.1, "effective_density_of_conduction_states_at_300_K_per_cm3": 7.6e+19, "conduction_bottom_at": "A", "distance_to_the_next_conduction_band_eV": 0.0, "hole_mass_mₑ": 0.58, "hole_masses_by_direction_mₑ": {"in the ab plane": 0.69, "along c": 0.44}, "hole_density_of_states_mass_mₑ": 0.91, "effective_density_of_valence_states_at_300_K_per_cm3": 2.2e+19, "valence_top_at": "Γ", "distance_to_the_next_valence_band_eV": 0.0}, "structure": {"cell": {"a": 8.027, "c": 6.083}, "sites": [["Sr", "3f", 0.3544, 0, 0], ["Ca", "3g", 0.6856, 0, 0.5], ["As", "2e", 0, 0, 0.2118], ["As", "4h", "1/3", "2/3", 0.2946]], "relaxed_in": "r²SCAN+rVV10", "starting_structure": "a calculated one, made by putting other elements into a structure from the Materials Project or the Crystallography Open Database and relaxing it with the learned potential PET-OMat"}, "ground_state": {"method": "r²SCAN+rVV10", "program": "dft", "energy_above_hull_meV_per_atom": 9, "magnetic_order": "none"}, "notes_on_the_results": {"notes": ["Two bands meet at the conduction bottom.", "Two bands meet at the valence top.", "The gap of these bands, 0.34 eV, is well under HSE06's with spin–orbit coupling, 0.59, so a light band's mass is probably too light.", "The remaining notes are on the crystal's structure and ground state.", "The crystal lies 9 meV per atom above another structure of this formula, one from our own calculations in space group P6_3/mmc.", "In r²SCAN+rVV10, a gap as narrow as this crystal's is often half the real one, or less."], "on_the_method": {"known_error": "These bands' gap is far from HSE06's, which our tests don't cover, and a light band's mass can then be off by a factor of two or more."}}, "run_times": {"this_property": ["r²SCAN+rVV10 single point with band energies (12 atoms, 80 k-points, bands at 20 k-points): 25 s on 4 vCPUs (AMD EPYC).", "r²SCAN+rVV10 single point with band energies, 5 runs (12 atoms, 80 k-points): from 20 s (bands at 244 k-points) to 32 s (bands at 320 k-points) on 16 vCPUs (AMD EPYC), summing to 2.1 min.", "BoltzTraP2, band interpolation and Boltzmann transport (12 atoms, 5 bands, 519 irreducible k-points): 15 s on 4 vCPUs (AMD EPYC).", "Together these used 37 vCPU-minutes."]}}